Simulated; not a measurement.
{"reaction": "NbCl5(thf) → NbCl5 + THF", "what": "Loss of thf from pentachloro(tetrahydrofuran)niobium as a neutral molecule, in the gas", "ligands": {"thf": "tetrahydrofuran"}, "about": "Each species is calculated as one uncharged molecule in vacuum, in its lowest form found, whatever its form in a real solid, liquid or vapour. Molecules are chosen to fill series, and some have never been made.", "series": ["Loss of thf from MCl5(thf) as a neutral molecule, in the gas", "Loss of L from NbCl5L as a neutral molecule, in the gas"], "method": {"program": "The DFT code, in Gaussian basis sets, with all electrons and scalar relativity (X2C).", "structures": "Shapes, conformers and spins were searched with the learned potential OrbMol-v2. The lowest few of each spin were then relaxed in PBE0-D3(BJ), which also gave the harmonic vibrations. That used x2c-TZVPPall on C and H, and the energies' basis on other atoms.", "energies": "Single points on those structures, each with a search for lower electronic states, in x2c-TZVPPall (quadruple zeta from K on) with added diffuse functions, and with no counterpoise correction. Open shells are unrestricted, and so is a singlet where that lowers it. Each species has the spin that is lowest in ωB97M-V, which is the main method. ωB97M(2) is a double hybrid.", "CCSD(T)": "On restricted Hartree–Fock orbitals, in x2c-TZVPPall, plus MP2's change on going to x2c-QZVPPall with added diffuse functions. Hf to Hg instead have cc-pwCVTZ-PP and cc-pwCVQZ-PP, with core potentials. The valence is correlated, with any shells just under it, and the rest is frozen. It isn't extrapolated to a complete basis.", "thermal_terms": "An ideal gas at 1 bar, of rigid rotors with PBE0-D3(BJ)'s unscaled harmonic vibrations. The entropy of modes under about 100 cm⁻¹ is damped by Grimme's formula. Only one conformer counts, so entropies and free energies of floppy molecules are rough. All the methods share these terms, and the spin–orbit shift.", "charges_and_bond_orders": "Intrinsic charges and spin populations come from the DFT code's own form of intrinsic atomic orbitals, and bond orders are Wiberg–Mayer indices in similar orbitals.", "spin_orbit_coupling": "Its shift is that of self-consistent two-component PBE0, in a triple-zeta basis with spin–orbit core potentials on heavy atoms. A light degenerate radical has its first-order lowering instead, and a free F, Cl or Br atom has its hydride's shift plus that lowering (an atom's from the DFT code's built-in PBE atom)."}, "check_against_measurements": "This reaction counts as unchecked, as the check had too few cases like it. On 25 measured binding enthalpies of neutral ligands (mostly CO on transition metals, and amines and ethers on group 13), ωB97M-V is off by a mean of 13 kJ/mol (12%), and misses the marks that were set beforehand.", "check_of_the_search": "Of 139 random reactions that were searched again, with 2.5 times the effort and other random starts, 0 of 263 species and 2 of 32 saddles came out over 4 kJ/mol lower. The largest fall in a barrier was 41 kJ/mol (13%). The reaction enthalpies moved by a mean of 0.1 kJ/mol (0.04%). That leaves out 1 whose repeat hadn't ended.", "products_less_reactants": {"enthalpy_at_298_K_kJ_per_mol": {"ωB97M-V": 95.9, "PBE0-D3(BJ)": 86.5, "r²SCAN-D4": 88.6, "ωB97M(2)": 99.9, "CCSD(T)": 99.2}, "agreement": "The 5 values agree on its sign. They span 13 kJ/mol, or 14% of ωB97M-V's.", "its_parts_kJ_per_mol": {"ωB97M-V electronic energy": 103.3, "spin–orbit shift": -0.1, "PBE0-D3(BJ) zero-point energy": -7.0, "heating to 298 K": -0.3}, "PBE0-D3(BJ)_entropy_at_298_K_J_per_mol_K": 174, "ωB97M-V_Gibbs_energy_at_1_bar_kJ_per_mol": {"298 K": 44, "500 K": 8, "700 K": -26}, "D3(BJ)_dispersion's_part_of_PBE0's_value_kJ_per_mol": 25.9}, "the_broken_bond_in_PBE0-D3(BJ)": {"ligand": "thf", "distances_Å": {"Nb–O": 2.244}, "bond_order": 0.32, "relaxed_force_constant_N_per_m": 90, "ligand's_intrinsic_charge_e": 0.19, "ligand's_Bader_charge_e": 0.09, "electronic_energy_to_part_the_unrelaxed_fragments_kJ_per_mol": 140, "their_relaxation_afterwards_kJ_per_mol": {"the rest": -42, "the ligand": -4}}, "ceilings_on_the_rate": {"method": "A rough ceiling, as no path was searched: the equilibrium constant, times the rate at which the two products would rejoin if every collision of hard spheres 5 Å across did so, and at most kT/h. A barrier to rejoining, a change of spin or the need to line up makes the real rate lower, perhaps by powers of ten. It's the forward rate alone, in the high-pressure limit, so a small molecule at a reactor's pressure can be far slower, and a surface far faster. The rates aren't checked against measurements, and an error of 10 kJ/mol changes one 8-fold at 300 °C. The methods share their entropies, whose error can be tenfold too, and isn't in the spread.", "200 °C": {"log10_of_the_rate_per_s": {"ωB97M-V": 8.3, "PBE0-D3(BJ)": 9.3, "r²SCAN-D4": 9.1, "ωB97M(2)": 7.8, "CCSD(T)": 7.9}, "spread_across_methods_in_powers_of_ten": 1.5, "in_ωB97M-V": {"set_by": "the products' parting", "ΔH_kJ_per_mol": 93, "log10_of_the_prefactor_of_exp(−ΔH/RT)_per_s": 18.5}}, "300 °C": {"log10_of_the_rate_per_s": {"ωB97M-V": 10.1, "PBE0-D3(BJ)": 10.9, "r²SCAN-D4": 10.7, "ωB97M(2)": 9.7, "CCSD(T)": 9.8}, "spread_across_methods_in_powers_of_ten": 1.2, "in_ωB97M-V": {"set_by": "the products' parting", "ΔH_kJ_per_mol": 91, "log10_of_the_prefactor_of_exp(−ΔH/RT)_per_s": 18.4}}, "400 °C": {"log10_of_the_rate_per_s": {"ωB97M-V": 11.3, "PBE0-D3(BJ)": 12.0, "r²SCAN-D4": 11.9, "ωB97M(2)": 11.0, "CCSD(T)": 11.0}, "spread_across_methods_in_powers_of_ten": 1.0, "in_ωB97M-V": {"set_by": "the products' parting", "ΔH_kJ_per_mol": 90, "log10_of_the_prefactor_of_exp(−ΔH/RT)_per_s": 18.3}}}, "species": [{"species": "NbCl5(thf)", "name": "pentachloro(tetrahydrofuran)niobium", "formula": "C4H8Cl5NbO", "spin": "singlet", "starts_relaxed": {"by the learned potential": 40, "by DFT, until clearly higher": 2}, "in_PBE0-D3(BJ)": {"bonds_to_the_centre": [{"ligand": "Cl", "count": 4, "distances_Å": {"Nb–Cl": 2.33}, "bond_order": 0.9, "relaxed_force_constant_N_per_m": 191, "ligand's_intrinsic_charge_e": -0.33}, {"ligand": "Cl", "count": 1, "distances_Å": {"Nb–Cl": 2.259}, "bond_order": 1.1, "relaxed_force_constant_N_per_m": 259, "ligand's_intrinsic_charge_e": -0.22}, {"ligand": "thf", "count": 1, "distances_Å": {"Nb–O": 2.244}, "bond_order": 0.32, "relaxed_force_constant_N_per_m": 90, "ligand's_intrinsic_charge_e": 0.19}], "angles_degrees": {"Cl–Nb–Cl": [89, 96, 167, 168], "Cl–Nb–O": [84, 180]}, "centre's_charge_e": {"intrinsic": 1.32, "Bader": 2.53}, "dipole_moment_D": 5.81, "highest_filled_level_eV": -8.31, "orbital_gap_eV": 4.56, "zero_point_energy_kJ_per_mol": 332.0, "entropy_at_298_K_J_per_mol_K": 517, "strongest_harmonic_infrared_bands_[cm⁻¹,km/mol]": [[383, 439], [415, 156], [898, 153], [1060, 75], [3077, 25]], "atoms_Å": "Nb 0.000 0.000 0.000; Cl 2.039 0.447 -1.037; Cl -2.229 -0.369 0.568; Cl -0.343 2.289 0.245; Cl 0.157 -2.213 -0.704; Cl 0.842 -0.341 2.068; C -1.012 0.439 -4.390; C -2.323 0.911 -3.776; C -1.900 1.276 -2.373; O -0.838 0.340 -2.054; C -0.396 -0.344 -3.255; H -0.382 1.292 -4.653; H -1.146 -0.177 -5.278; H -3.052 0.099 -3.758; H -2.765 1.760 -4.297; H -2.675 1.161 -1.618; H -1.480 2.280 -2.310; H 0.691 -0.356 -3.244; H -0.770 -1.368 -3.203"}}, {"species": "NbCl5", "name": "niobium pentachloride", "formula": "Cl5Nb", "spin": "singlet", "starts_relaxed": {"by the learned potential": 16, "by DFT, until clearly higher": 3}, "in_PBE0-D3(BJ)": {"bonds_to_the_centre": [{"ligand": "Cl", "count": 3, "distances_Å": {"Nb–Cl": 2.263}, "bond_order": 1.06, "relaxed_force_constant_N_per_m": 229, "ligand's_intrinsic_charge_e": -0.23}, {"ligand": "Cl", "count": 2, "distances_Å": {"Nb–Cl": 2.312}, "bond_order": 0.95, "relaxed_force_constant_N_per_m": 216, "ligand's_intrinsic_charge_e": -0.3}], "angles_degrees": {"Cl–Nb–Cl": [90, 120, 180]}, "centre's_charge_e": {"intrinsic": 1.28, "Bader": 2.43}, "dipole_moment_D": 0.0, "highest_filled_level_eV": -9.15, "orbital_gap_eV": 4.86, "zero_point_energy_kJ_per_mol": 17.7, "entropy_at_298_K_J_per_mol_K": 394, "strongest_harmonic_infrared_bands_[cm⁻¹,km/mol]": [[146, 7], [176, 6], [404, 246], [438, 264]], "atoms_Å": "Nb 0.000 0.000 0.000; Cl -1.418 -1.744 0.259; Cl -1.399 1.328 1.274; Cl 1.399 -1.327 -1.276; Cl -0.253 1.413 -1.749; Cl 1.671 0.332 1.489"}}, {"species": "THF", "name": "tetrahydrofuran", "formula": "C4H8O", "smiles": "C1CCOC1", "spin": "singlet"}], "run_times": ["search over shapes, conformers and spins, with the learned potential OrbMol-v2, 3 runs (6 to 19 atoms): 16 to 160 s each on 4 vCPUs (AMD EPYC).", "PBE0-D3(BJ) relaxations and vibrations, in the DFT code (19 atoms): 611 s on 8 vCPUs (AMD EPYC).", "single points in four functionals, with PBE0's charges and bond orders, in the DFT code (19 atoms): 236 s on 8 vCPUs (AMD EPYC).", "PBE0-D3(BJ) relaxations and vibrations, in the DFT code, 2 runs (6 to 13 atoms): 22 to 376 s each on 4 vCPUs (AMD EPYC).", "single points in four functionals, with PBE0's charges and bond orders, in the DFT code, 2 runs (6 to 13 atoms): 46 to 69 s each on 4 vCPUs (AMD EPYC).", "PBE0 single points without and with spin–orbit coupling, in the DFT code (19 atoms): 44 s on 8 vCPUs (AMD EPYC).", "CCSD(T) in a triple-zeta basis, and MP2 in a quadruple-zeta one, in the DFT code (19 atoms): 34 s on one H200.", "PBE0 single points without and with spin–orbit coupling, in the DFT code, 2 runs (6 to 13 atoms): 5 to 12 s each on 4 vCPUs (AMD EPYC).", "CCSD(T) in a triple-zeta basis, and MP2 in a quadruple-zeta one, in the DFT code, 2 runs (6 to 13 atoms): 18 to 39 s each on 16 vCPUs (AMD EPYC).", "PBE0-D3(BJ) single points of the two unrelaxed fragments, in the DFT code (6 atoms): 13 s on 8 vCPUs (AMD EPYC)."]}